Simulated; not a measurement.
{"formula": "ScTiN", "space_group": "Pnma", "property": "relaxed structure and formation energy", "method": {"name": "r²SCAN", "program": "dft", "known_error": "On compounds other than oxides and halides in our tests, it missed measured formation enthalpies by 0.06 eV per atom and volumes by 1.6% on average. Its competing phases and elements may have used any of our builds. Put on one zero, their energies agreed within 0.13 meV per atom in nine of ten, but about one magnetic run in fifty ended in another state."}, "notes": ["A learned potential took the relaxation's first steps, and DFT finished it. No distortion of lower symmetry was looked for, except any that an order of spins or orbitals brings, so the crystal may be unstable against one.", "The hull is built from a list of measured and predicted phases of these elements, in the same method. Most of those were relaxed by a learned potential and then loosely by DFT, which in a few left the potential's cell as it was.", "In our tests the cohesive energies of 22 transition metals missed by 0.4 eV per atom on average, and a compound carries its elements' errors in proportion.", "The states at the Fermi level are averaged over about 0.1 eV.", "The formation energy is relative to hcp Sc (ferromagnetic in r²SCAN, unlike the real metal; the moments lower that metal by about 40 meV per Sc atom), ω-Ti (lower in r²SCAN than its usual form) and N₂ molecules.", "Our list of phases has no other structure of this formula, so none was compared."], "caution": "Some of these results are doubtful; see the notes after them.", "structure": {"cell": {"a": 5.348, "b": 3.146, "c": 10.165}, "sites": [["Sc", "4c", 0.0832, 0.25, 0.1233], ["Ti", "4c", 0.4189, 0.25, 0.8938], ["N", "4c", 0.2434, 0.25, 0.4974]], "relaxed_in": "r²SCAN", "before_relaxation": {"source": "a calculated one from the Alexandria database", "space_group": "Pnma", "cell": {"a": 5.365, "b": 3.169, "c": 10.183}, "sites": [["Sc", "4c", 0.0836, 0.25, 0.1233], ["Ti", "4c", 0.4188, 0.25, 0.8943], ["N", "4c", 0.2428, 0.25, 0.4969]]}}, "values": {"formation_energy_eV_per_atom": -1.36, "energy_above_hull_meV_per_atom": 106, "cohesive_energy_eV_per_atom": 5.86, "band_gap_eV": 0.0, "states_at_fermi_level_per_eV_per_atom": 0.51, "unenhanced_sommerfeld_coefficient_mJ_per_K2_per_mol_of_atoms": 1.19, "density_g_per_cm3": 4.15, "volume_Å3_per_atom": 14.25, "magnetic_order": "antiferromagnetic", "kind_of_order_is_decided_in_this_method": true, "net_moment_μB_per_formula_unit": 0.0, "dimensions_of_bonding": 3, "is_polar": false, "nearest_neighbours_Å": {"Ti–N": 2.06, "Sc–N": 2.19}, "neighbours": {"Sc": "3 N (1 at 2.19 and 2 at 2.23 Å), 7 Ti at 2.94 to 3.17 Å and 4 Sc (2 at 3.09 and 2 at 3.15 Å)", "Ti": "3 N (1 at 2.06 and 2 at 2.08 Å), 4 Ti (2 at 2.81 and 2 at 3.15 Å) and 7 Sc at 2.94 to 3.17 Å", "N": "3 Ti (1 at 2.06 and 2 at 2.08 Å) and 3 Sc (1 at 2.19 and 2 at 2.23 Å) [NTi₃Sc₃ octahedron, angles 85 to 98°]"}, "lowest_mixture_of_other_formulas": [{"formula": "Sc6N5", "space_group": "C2/m", "share_of_atoms": 0.611, "formation_energy_eV_per_atom": -2.002, "structure_is_from": "Alexandria"}, {"formula": "Ti", "share_of_atoms": 0.222}, {"formula": "Ti2N", "space_group": "P4_2/mnm", "share_of_atoms": 0.167, "formation_energy_eV_per_atom": -1.458, "structure_is_from": "the Materials Project"}], "energy_above_that_mixture_meV_per_atom": 106}, "notes_on_the_results": {"notes": ["Through its 3 N, Sc shares edges with 2 Sc and 1 Ti, and corners with 2 Sc (Sc–N–Sc 90°) and 7 Ti. Through its 3 N, Ti shares edges with 1 Sc and 2 Ti, and corners with 7 Sc and 2 Ti (Ti–N–Ti 98°).", "Only some starts reach its moments, and DFT often gives such a metal moments that the real one lacks, so this one's may not be real."]}, "run_times": {"relaxation_and_ground_state": ["The learned potential PET-MAD, first guess at the structure, which DFT may not use (12 atoms): 13 s on 4 vCPUs (AMD EPYC).", "r²SCAN single point, 16 runs: from 15 s (12 atoms, 210 k-points, light settings) to 5.1 min (12 atoms, 504 k-points, spin-polarised) on 4 vCPUs, summing to 16 min.", "r²SCAN single point (24 atoms, 108 k-points, spin-polarised, light settings): 4 s on one H100 GPU.", "r²SCAN single point (24 atoms, 108 k-points, spin-polarised, light settings): 15 s on 16 vCPUs (AMD EPYC).", "r²SCAN relaxation (12 atoms, 240 k-points, 5 steps): 6 s on 16 vCPUs (AMD EPYC 9R45).", "r²SCAN relaxation (12 atoms, 240 k-points, spin-polarised, 5 steps): 3.0 min on 4 vCPUs (Intel Xeon Platinum 8488C).", "r²SCAN single point with band energies (12 atoms, 504 k-points, bands at 255 k-points, spin-polarised): 36 s on 16 vCPUs (AMD EPYC).", "Together these used 92 vCPU-minutes and 4 s of an H100."]}}